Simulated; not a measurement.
{"formula": "Ca2Zr7O16", "space_group": "R-3", "property": "vacancy", "of": {"defect": "Zr vacancy", "site": ["Zr", "18f", 0.001, 0.3734, 0.8862], "charge": 0}, "method": {"name": "r²SCAN supercell, relaxed in a fixed cell", "program": "dft", "known_error": "In 25 pure metals the vacancy's energy was 0.3 eV from the measured one on average and up to 1.1 eV off, and five vacancies other than O's in compounds with a gap were 0.2 to 1.1 eV too low; no alloy or metallic compound was checked, and of magnetic compounds only two oxides, whose O vacancies were 0.3 and 0.9 eV too high."}, "notes": ["Those differ slightly, which adds to the error of any difference between the runs, and can by itself fail a check.", "It is in a supercell of 100 atoms that repeats every 11.5 Å.", "In the compound the chemical potential of Zr is at most its element's, and wherever it is lower, the vacancy costs less by as much.", "Only the neutral defect was calculated, though in a crystal with a gap a charged one may cost less.", "An element's sites are numbered in the order in which the structure lists them.", "The remaining notes are on the crystal's structure and ground state.", "The gap in r²SCAN is typically 20 to 30% too narrow, by our tests."], "caution": "Some of these results are doubtful; see the notes after them.", "structure": {"cell": {"a": 6.368, "c": 26.512}, "sites": [["Ca", "6c", 0, 0, 0.3331], ["Zr", "3a", 0, 0, 0], ["Zr", "18f", 0.001, 0.3734, 0.8862], ["O", "6c", 0, 0, 0.2386], ["O", "6c", 0, 0, 0.425], ["O", "18f", 0.0086, 0.2903, 0.9599], ["O", "18f", 0.0142, 0.2906, 0.1361]], "relaxed_in": "r²SCAN", "starting_structure": "a guess, made by putting other elements into another crystal's structure, and relaxing or resizing it with learned potentials"}, "values": {"formation_energy_with_its_atom_put_in_its_element_eV": 14.38, "the_same_with_no_atom_moved_eV": 18.18, "element_as": "ω-Zr (space group P6/mmm, lower in r²SCAN than its usual form)", "change_of_net_moment_muB": 2.0}, "ground_state": {"method": "r²SCAN", "program": "dft", "energy_above_hull_meV_per_atom": 0, "magnetic_order": "none"}, "notes_on_the_results": {"notes": ["Of the sites that DFT relaxed, the cheapest is Zr2.", "Relaxing moves the nearest atoms: 7 O by between 0.83 Å inwards and 0.28 Å outwards. That counts only the distance from the site, and the whole move is up to 1.29 Å. The distances that shorten by 0.4 Å or more, to under 3.6 Å, are 1 O–O from 2.70 to 1.23 Å, 1 Ca–O from 4.40 to 3.53 Å, 1 O–Zr from 4.41 to 3.59 Å, 1 O–O from 3.68 to 2.73 Å, 2 O–O from 3.87 to 3.32 Å, 1 O–O from 4.15 to 3.54 Å and 2 more, which may include new bonds.", "The crystal's gap in r²SCAN is 4.43 eV, and the vacancy leaves 2.0 empty states in it, about 1.1 eV above the valence band.", "Many real oxides, nitrides and halides trap a hole on one or two anions beside a cation's vacancy, and a functional without exact exchange tends to spread it. So such a vacancy's empty levels may lie much deeper in the gap, and nothing here shows that it is a shallow acceptor.", "A learned potential (PET-OMat) gave DFT its first guess. It also pushed the atoms around this vacancy to look for other minima, and the lowest that it reached in that way led DFT to a higher form. Ten further starting structures for DFT, on one of the sites, had a new bond or two between the vacancy's anions, or one anion moved into the empty site. Those gave no clearly lower form. Each guess in which two O had paired was also relaxed with spin on them from its first step. That gave the lowest form. Such a search can miss a still lower form. Also relaxed: Zr2 from a pushed guess, 0.35 eV higher (its largest move is O's 1.53 Å, its shortest new contact is O–O at 1.40 Å and its highest filled level lies about 0.7 eV above the valence band); Zr2 from a starting structure with bonded anions, 0.61 eV higher (its largest move is O's 1.66 Å and its shortest new contact is O–O at 1.48 Å); Zr2 from a starting structure with an anion in the empty site, 0.66 eV higher (its largest move is O's 2.18 Å, its shortest new contact is O–O at 1.43 Å and its highest filled level lies about 0.9 eV above the valence band); Zr2 from a starting structure with an anion in the empty site, 0.87 eV higher; Zr2 from a starting structure with an anion in the empty site, 1.27 eV higher; Zr2 from a starting structure with bonded anions, 1.33 eV higher; Zr2 from the undistorted crystal, 1.34 eV higher; Zr2 from a starting structure with an anion in the empty site, 1.98 eV higher; Zr2 from a starting structure with bonded anions, 2.05 eV higher; Zr2 from a starting structure with bonded anions, 2.29 eV higher; Zr2 from a starting structure with bonded anions, 2.31 eV higher. Part of that comparison is only on the relaxation's coarser k-points. A further site was relaxed only with that potential, which puts Zr1 higher, though it can misrank them."]}, "run_times": {"this_property": ["The learned potential PET-OMat, relaxations of a supercell with a vacancy (99 atoms, 2 defect positions): 99 s on 16 vCPUs (AMD EPYC).", "r²SCAN relaxation in a fixed cell, 14 runs (99 atoms, 9 k-points): from 79 s (13 steps) to 3.4 min (spin-polarised, 12 steps) on 16 vCPUs (AMD EPYC), summing to 30 min.", "r²SCAN single point, 27 runs (99 atoms): from 49 s to 80 s (both of those: 9 k-points, spin-polarised) on 16 vCPUs (AMD EPYC), summing to 29 min.", "r²SCAN single point, 2 runs (25 atoms): 13 s (36 k-points) and 15 s (64 k-points) on 4 vCPUs (AMD EPYC).", "r²SCAN relaxation in a fixed cell, 3 runs (9 k-points): from 96 s (100 atoms, 7 steps) to 7.9 min (99 atoms, spin-polarised, 9 steps) on 16 vCPUs (Intel Xeon), summing to 16 min.", "r²SCAN single point, 3 runs (99 atoms, 9 k-points, spin-polarised): 4.8 to 11 min each on 4 vCPUs (Intel Xeon), summing to 24 min.", "r²SCAN single point (99 atoms, 16 k-points, spin-polarised): 2.1 min on 16 vCPUs (Intel Xeon).", "r²SCAN single point (99 atoms, 9 k-points, spin-polarised): 3.7 min on 16 vCPUs (Intel Xeon).", "Together these used 24 vCPU-hours.", "Its runs, timed or not, include those on the perfect crystal, but not any shared ones behind its element's energy."]}}